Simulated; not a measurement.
{"what": "The passage of one Na atom through monolayer GaSe with no defect.", "series": ["Metals through monolayer GaSe with no defect (the metal changes)", "Na through openings in monolayer GaSe (the opening changes)", "Na through sheets with no defect (the sheet changes)"], "method": "Plane-wave PAW DFT in our DFT code, with a smooth cutoff about 450 eV, Gaussian smearing of 0.01 eV, a dipole correction and a search for lower electronic states at each minimum and top. Structures, and every value that names no other method, are from r²SCAN+rVV10 on Γ alone, at its own lattice constant. The values of HSE06+rVV10, rev-vdW-DF2, RPBE are single points at those structures, and not their own minima or saddles. HSE06's rVV10 has our DFT code's own fitted damping. RPBE has no dispersion. Each value under energies includes the change that r²SCAN+rVV10 gave on a Γ-centred 3×3 k-mesh. The periodic cell is neutral, with one guest, and the sheet free-standing, with no substrate, metal film or field. Energies are static, with no zero-point or thermal terms, and with collinear spin and no spin–orbit coupling.", "search": "The learned potential PET-MAD-S 1.6 proposed the structures: it dropped the atom on up to ten spots of each face (or of one, where they're alike) and put it at 16 random places in the sheet, all within 2.8 Å of the cell's middle, and relaxed 5 ways through, of which 1 had its minima relaxed in DFT. The minima and tops given here were then relaxed in r²SCAN+rVV10, with every atom free and the cell fixed, the tops by a climbing elastic band. The atom was also dropped on any of the usual sites that those lacked in r²SCAN+rVV10 itself. The path is the lowest over all those hops, which may be joined through copies by symmetry. Hops that looked far lower than the highest weren't climbed. No path was tried on which the atom stays behind in place of one of the sheet's, so a lower route may exist. The landings and the path were chosen on the coarser k-mesh. In choosing the deepest minimum, one more within 0.15 eV of the lowest was also compared on the finer one.", "lab_check": "The barriers are unchecked, as we found no measured one for a metal's passage through a known opening. Against related measurements, mostly on supported sheets or bulk crystals, r²SCAN+rVV10 missed two of our marks. Taking a top under the free atom's energy plus 0.3 eV as passable, it gave 4 of 5 reported outcomes (3 of them inferred with DFT's help), but not the only one that was blocked, Au at bilayer silica. For K on graphene it gave a binding 46% (0.46 eV) stronger, and a height just over 7% lower, than those on graphite, against marks of 25% and 7%. It met our marks on 6 bond lengths in graphene's holes (1.2% off on average; 4 are EXAFS fits of N-doped carbon powders) and on adatoms' sites and magnetism (5 of 6 right, but not Co's site).", "known_errors": "The search can miss a lower path or minimum. A second one, with other random starts and twice the effort, moved 5 of 58 random cases' barriers by over 0.1 eV: one down by 0.4 eV (53%), and four up by 8 to 14%. Another learned potential led DFT to a barrier over 0.1 eV lower in 2 of 27 (by 4 to 5%), and to such a deeper minimum in 1 of 28 (by 7% of its binding). Cells about twice as large moved 10 barriers by 0.05 eV on average (1.5% of their mean, but 45% of the smallest), and their binding energies by up to 7%, though the cases that depend most on the k-mesh weren't among them. In 4 cases VASP, on the same structures, differed by up to 0.02 eV in the barrier (at most 8%) and up to 0.13 eV in the binding energy (29% of that one).", "definitions": "A minimum counts if the guest has pulled none of the sheet's atoms from its place, or else only where no other was found. A landing is the lowest such one that an atom dropped from that side relaxed into, which can lie within the sheet, or at which the proposed paths stopped at over 2.9 Å from the middle on that side, if the way from there has the same top. A barrier is the path's top over that landing, so it leaves out the energy to get away again afterwards. The binding energy is the free atom's and the empty sheet's, less that of the deepest minimum that counts, which needn't lie on the path. A height is over the sheet's middle plane, as that lies about the atom. The solid metal is bcc Na. An atom is out of its place if it has lost over half of its bonds or, except at a landing, if the guest has taken its site. Such exchanges weren't searched for, and can lie much deeper.", "doubts": ["Some of these results are doubtful; see the notes after them."], "empty_sheet": {"cell": "Ga32Se32", "unstrained_lattice_constant_A": 3.751, "faces_are_alike": true, "widest_straight_channel_radius_to_the_nuclei_A": 2.17, "cell_moment_muB": {"r²SCAN+rVV10": 0.0, "HSE06+rVV10": 0.0, "rev-vdW-DF2": 0.0, "RPBE": 0.0}, "highest_filled_and_lowest_empty_level_from_the_upper_vacuum_eV": {"r²SCAN+rVV10": [-6.15, -3.47], "HSE06+rVV10": [-6.45, -3.37]}}, "free_atom_moment_muB": {"r²SCAN+rVV10": 1.0, "HSE06+rVV10": 1.0, "rev-vdW-DF2": 1.0, "RPBE": 1.0}, "energies": {"barrier_from_above_eV": {"r²SCAN+rVV10": 1.54, "HSE06+rVV10": 1.51, "rev-vdW-DF2": 1.78, "RPBE": 1.72}, "binding_energy_eV": {"r²SCAN+rVV10": 0.69, "HSE06+rVV10": 0.61, "rev-vdW-DF2": 0.83, "RPBE": 0.5}, "top_over_the_free_atom_eV": {"r²SCAN+rVV10": 0.85, "HSE06+rVV10": 0.9, "rev-vdW-DF2": 0.95, "RPBE": 1.21}, "deepest_minimum_over_the_solid_metal_eV": {"r²SCAN+rVV10": 0.44}, "top_over_the_solid_metal_eV": {"r²SCAN+rVV10": 1.98}}, "agreement": {"barrier_from_above": "The 4 functionals span 0.27 eV (18% of r²SCAN+rVV10's value), and agree on the sign.", "binding_energy": "The 4 functionals span 0.33 eV (48% of r²SCAN+rVV10's value), and agree on the sign.", "top_over_the_free_atom": "The 4 functionals span 0.36 eV (42% of r²SCAN+rVV10's value), and agree on the sign."}, "rates": {"about": "log₁₀ of the passages a second of an atom at the upper landing, by Arrhenius's law with an assumed, and not calculated, attempt frequency of 10¹³ per second. It leaves out getting away on the far side, and the atom's leaving by easier ways.", "at_100_C": {"r²SCAN+rVV10": -7.8, "HSE06+rVV10": -7.4, "rev-vdW-DF2": -11.0, "RPBE": -10.2, "spread_in_decades": 3.6}, "at_400_C": {"r²SCAN+rVV10": 1.5, "HSE06+rVV10": 1.7, "rev-vdW-DF2": -0.3, "RPBE": 0.1, "spread_in_decades": 2.0}}, "landing_from_above": {"height_A": 4.38, "nearest_neighbours_A": {"Se": [2.93, 2.93, 2.93]}, "guest_hirshfeld_moment_muB": 0.08, "guest_bader_charge_e": 0.85, "largest_move_of_a_sheet_atom_A": 0.05, "cell_moment_muB": {"r²SCAN+rVV10": 1.0, "HSE06+rVV10": 1.0, "rev-vdW-DF2": 1.0, "RPBE": 1.0}, "about_the_moments": "On the finer k-mesh r²SCAN+rVV10 gives the cell 0.75 μB, so these moments, and the splitting of any levels, come partly from the coarser one.", "highest_filled_and_lowest_empty_level_from_the_upper_vacuum_eV": {"r²SCAN+rVV10": [-2.91, -2.75], "HSE06+rVV10": [-3.03, -2.75]}}, "top_of_the_path": {"height_A": 1.8, "nearest_neighbours_A": {"Se": [2.52, 2.77, 2.77], "Ga": [2.62]}, "guest_hirshfeld_moment_muB": 0.03, "guest_bader_charge_e": 0.82, "sheet_bonds_opened": ["Ga–Se from 2.46 to 5.14 Å"], "largest_move_of_a_sheet_atom_A": 1.62, "cell_moment_muB": {"r²SCAN+rVV10": 1.0, "HSE06+rVV10": 1.0, "rev-vdW-DF2": 1.0, "RPBE": 1.0}, "highest_filled_and_lowest_empty_level_from_the_upper_vacuum_eV": {"r²SCAN+rVV10": [-5.32, -4.67], "HSE06+rVV10": [-5.48, -4.57]}, "energy_of_bending_the_sheet_alone_eV": 3.18}, "path": {"about": "From above to below, in r²SCAN+rVV10, without the finer mesh. Energies count from the landing from above, and the images' include the smearing's entropy.", "steps": [{"minimum_eV": 0.0, "height_A": 4.38, "nearest_neighbours_A": {"Se": [2.93, 2.93, 2.93]}}, {"hop": "climbed", "top_eV": 1.55, "images_height_A": [4.38, 4.52, 4.35, 3.57, 1.8, 0.68, 0.12, -0.01], "images_eV": [0.0, 0.11, 0.08, 0.69, 1.55, 1.44, 1.4, 1.47], "images_cell_moment_muB": [1.0, 1.0, 1.0, 1.0, 1.0, 1.0, 1.0, 1.0], "its_dips_relaxed": [{"minimum_eV": 1.35, "height_A": 0.31, "nearest_neighbours_A": {"Ga": [2.69, 2.72, 2.77, 2.79, 2.81, 2.95], "Se": [2.81, 2.97]}}]}, {"minimum_eV": 1.47, "height_A": -0.01, "nearest_neighbours_A": {"Ga": [2.69, 2.71, 2.71, 2.71, 2.76, 2.77], "Se": [2.98, 3.01]}}, {"hop": "a copy of another by symmetry", "top_eV": 1.55, "images_height_A": [0.01, -0.12, -0.68, -1.8, -3.57, -4.35, -4.52, -4.38], "images_eV": [1.47, 1.4, 1.44, 1.55, 0.69, 0.08, 0.11, 0.0], "images_cell_moment_muB": [1.0, 1.0, 1.0, 1.0, 1.0, 1.0, 1.0, 1.0], "its_dips_relaxed": [{"minimum_eV": 1.35, "height_A": -0.31, "nearest_neighbours_A": {"Ga": [2.69, 2.72, 2.77, 2.79, 2.81, 2.95], "Se": [2.81, 2.97]}}]}, {"minimum_eV": 0.0, "height_A": -4.38, "nearest_neighbours_A": {"Se": [2.93, 2.93, 2.93]}}]}, "structures": {"about": "Cartesian positions in Å, from r²SCAN+rVV10, of the guest and of 24 of the sheet's atoms about its way.", "cell": [[15.003, 0.0, 0.0], [-7.501, 12.993, 0.0], [0.0, 0.0, 19.0]], "empty": ["Ga 0.00 2.17 1.22", "Ga 0.00 2.17 -1.22", "Se 1.88 1.08 2.37", "Se 1.88 1.08 -2.37", "Ga 1.88 -1.08 1.22", "Ga 1.88 -1.08 -1.22", "Se 3.75 -2.17 2.37", "Se 3.75 -2.17 -2.37", "Ga -3.75 -4.33 1.22", "Ga -3.75 -4.33 -1.22", "Se -1.88 -5.41 2.37", "Se -1.88 -5.41 -2.37", "Se -3.75 -2.17 2.37", "Se -3.75 -2.17 -2.37", "Ga -3.75 2.17 1.22", "Ga -3.75 2.17 -1.22", "Se -1.88 1.08 2.37", "Se -1.88 1.08 -2.37", "Ga 0.00 -4.33 1.22", "Ga 0.00 -4.33 -1.22", "Ga -1.88 -1.08 1.22", "Ga -1.88 -1.08 -1.22", "Se 0.00 -2.17 2.37", "Se 0.00 -2.17 -2.37"], "landing_from_above": ["Na 0.00 0.00 4.38", "Ga 0.00 2.17 1.20", "Ga 0.00 2.16 -1.23", "Se 1.85 1.07 2.38", "Se 1.88 1.08 -2.37", "Ga 1.88 -1.09 1.20", "Ga 1.87 -1.08 -1.23", "Se 3.75 -2.17 2.36", "Se 3.75 -2.17 -2.36", "Ga -3.75 -4.35 1.22", "Ga -3.75 -4.34 -1.22", "Se -1.89 -5.43 2.39", "Se -1.89 -5.42 -2.39", "Se -3.75 -2.17 2.36", "Se -3.75 -2.17 -2.36", "Ga -3.79 2.19 1.23", "Ga -3.77 2.18 -1.22", "Se -1.85 1.07 2.39", "Se -1.88 1.09 -2.37", "Ga 0.00 -4.38 1.23", "Ga 0.00 -4.36 -1.22", "Ga -1.88 -1.09 1.20", "Ga -1.87 -1.08 -1.23", "Se 0.00 -2.14 2.38", "Se 0.00 -2.17 -2.37"], "top_of_the_path": ["Na -1.16 -1.49 1.79", "Ga -0.02 2.14 1.18", "Ga -0.02 2.16 -1.25", "Se 1.84 1.07 2.40", "Se 1.88 1.00 -2.26", "Ga 1.97 -1.23 1.49", "Ga 1.87 -1.12 -0.98", "Se 3.99 -2.20 2.41", "Se 3.71 -2.17 -2.25", "Ga -3.74 -4.30 1.18", "Ga -3.75 -4.31 -1.25", "Se -1.88 -5.38 2.40", "Se -1.80 -5.38 -2.26", "Se -3.82 -2.12 2.29", "Se -3.83 -2.21 -2.56", "Ga -3.83 2.24 1.13", "Ga -3.76 2.18 -1.33", "Se -1.95 1.12 2.29", "Se -1.87 1.17 -2.56", "Ga 0.18 -4.34 1.49", "Ga 0.03 -4.31 -0.98", "Ga -3.15 -0.35 0.52", "Ga -1.96 -1.03 -1.48", "Se 0.71 -2.58 3.07", "Se 0.03 -2.18 -2.24"]}, "notes_on_the_results": {"doubts": ["The finer k-mesh moved r²SCAN+rVV10's binding energy from 0.85 to 0.69 eV, so it probably depends on the cell's size too. On that mesh the guest leaves a band partly filled, which at this coverage costs an energy that a lone atom wouldn't pay."]}, "run_times": ["relaxation with r²SCAN+rVV10 in our DFT code (4 atoms): 10 s on 8 vCPUs (AMD EPYC).", "starting structures, relaxed by the learned potential PET-MAD-S 1.6 (64 atoms): 26 s on 4 vCPUs (AMD EPYC).", "r²SCAN+rVV10 relaxations in our DFT code, with searches for lower electronic states, 8 runs (64 to 65 atoms): 42 to 222 s each on 16 vCPUs (AMD EPYC).", "a search for resting places and paths, by the learned potential PET-MAD-S 1.6 (65 atoms): 216 s on 8 vCPUs (Intel Xeon).", "r²SCAN+rVV10 climbing elastic band in our DFT code, with a search for lower electronic states at its top (65 atoms): 1,322 s on 16 vCPUs (AMD EPYC).", "single points in our DFT code, with searches for lower electronic states, by r²SCAN+rVV10, rev-vdW-DF2, RPBE, 5 runs (1 to 65 atoms): 30 to 763 s each on 16 vCPUs (AMD EPYC, AMD EPYC 9755, Intel Xeon).", "HSE06+rVV10 single point in our DFT code, started from r²SCAN+rVV10's, with searches for lower electronic states, 4 runs (1 to 65 atoms): 17 to 24 s each on one H200.", "single points in our DFT code, with searches for lower electronic states, by r²SCAN+rVV10 (64 atoms): 51 s on 16 vCPUs (AMD EPYC).", "r²SCAN+rVV10 relaxation of the solid metal in our DFT code (1 atoms): 9 s on 8 vCPUs (AMD EPYC)."]}